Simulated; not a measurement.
{"formula": "KEu2TaO6", "space_group": "C2/m", "property": "relaxed structure and formation energy", "method": {"name": "r²SCAN", "program": "our DFT code", "known_error": "On oxides and halides in our tests, it missed measured formation enthalpies by 0.07 eV per atom and volumes by 1% on average. Its competing phases and elements may have used any of our builds. Put on one zero, their energies agreed within 0.13 meV per atom in nine of ten, but about one magnetic run in fifty ended in another state."}, "notes": ["A learned potential took the relaxation's first steps, and DFT finished it. No distortion of lower symmetry was looked for, except any that an order of spins or orbitals brings, so the crystal may be unstable against one.", "The values with spin–orbit coupling rest on a further run, with no atom moved and the spins started along c. All the others leave it out. In our tests on six compounds, our DFT code and VASP differed by 0.01 eV per atom on average in the coupling's effect on the formation energy.", "The hull is built from a list of measured and predicted phases of these elements, in the same method. Most of those were relaxed by a learned potential and then loosely by DFT, which in a few left the potential's cell as it was.", "In our tests the cohesive energies of 22 transition metals missed by 0.4 eV per atom on average, and a compound carries its elements' errors in proportion.", "A label such as Eu1 counts that element's sites, in the structure's order.", "The formation energy is relative to bcc K, distorted bcc Eu (antiferromagnetic in r²SCAN), bcc Ta and O₂ molecules.", "Our list of phases has no other structure of this formula, so none was compared.", "r²SCAN puts Eu's filled 4f levels too high, which narrows the gap of a compound of divalent Eu or closes it, and its volume can be 5% too small. It also binds trivalent Eu too weakly, by about 0.6 eV for each Eu atom beyond its usual error, in our test against measurement.", "Beside the open 4f shell of trivalent Ce, Eu or Yb, the gap in r²SCAN usually opens at the 4f levels, and was 4 to 8 times too narrow in our tests on five oxides.", "r²SCAN can choose the wrong magnetic order, or give one to a crystal that really has none."], "caution": "Some of these results are doubtful; see the notes after them.", "values": {"formation_energy_eV_per_atom": -3.039, "energy_above_hull_meV_per_atom": 2, "cohesive_energy_eV_per_atom": 6.06, "band_gap_eV": 0.37, "gap_is_direct": true, "least_direct_gap_eV": 0.37, "density_g_per_cm3": 7.07, "volume_Å3_per_atom": 14.57, "magnetic_order": "ferromagnetic", "kind_of_order_is_decided_in_this_method": false, "net_moment_μB_per_formula_unit": 12.0, "formation_energy_with_spin_orbit_eV_per_atom": -3.051, "band_gap_with_spin_orbit_eV": 0.33, "dimensions_of_bonding": 3, "is_polar": false, "nearest_neighbours_Å": {"Ta–O": 1.84, "Eu–O": 2.28, "K–O": 2.58}, "neighbours": {"K": "7 O at 2.58 to 2.90 Å [2 more O at 3.47 Å]", "Eu1": "8 O at 2.34 to 2.55 Å [EuO₈ cube]", "Eu2": "7 O at 2.28 to 2.49 Å", "Ta": "5 O (1 at 1.84, 2 at 1.93 and 2 at 1.99 Å) [TaO₅ square pyramid]", "O1": "4 Eu (2 at 2.28 and 2 at 2.34 Å)", "O2": "1 Ta at 1.84 Å, 1 Eu at 2.49 Å and 3 K (1 at 2.58 and 2 at 2.90 Å)", "O3": "1 Ta at 1.93 Å, 2 Eu at 2.41 Å and 2 K at 2.68 and 2.82 Å", "O4": "1 Ta at 1.99 Å and 3 Eu (1 at 2.44, 1 at 2.49 and 1 at 2.55 Å)"}, "shortest_distances_of_other_pairs_Å": {"K–K": 2.99, "Eu–Ta": 3.38, "K–Ta": 3.39, "Eu–Eu": 3.59, "K–Eu": 3.64}, "lowest_mixture_of_other_formulas": [{"formula": "Eu3TaO7", "space_group": "Cmcm", "share_of_atoms": 0.733, "formation_energy_eV_per_atom": -3.252, "structure_is_by_analogy": true}, {"formula": "K3TaO4", "space_group": "P-1", "share_of_atoms": 0.267, "formation_energy_eV_per_atom": -2.459, "structure_is_by_analogy": true}], "energy_above_that_mixture_meV_per_atom": 2}, "structure": {"cell": {"a": 12.433, "b": 5.634, "c": 8.64, "beta": 105.73}, "sites": [["K", "4i", 0.1153, 0, 0.4775], ["Eu", "4i", 0.1291, 0, 0.9299], ["Eu", "4i", 0.4121, 0, 0.7972], ["Ta", "4i", 0.3407, 0, 0.2952], ["O", "4g", 0, 0.2501, 0], ["O", "4i", 0.3268, 0, 0.5017], ["O", "8j", 0.0472, 0.2657, 0.7109], ["O", "8j", 0.2348, 0.2361, 0.1662]], "relaxed_in": "r²SCAN", "before_relaxation": {"source": "a guess, made by putting other elements into another crystal's structure, and relaxing or resizing it with learned potentials", "space_group": "C2/m", "cell": {"a": 12.415, "b": 5.632, "c": 8.673, "beta": 105.72}, "sites": [["K", "4i", 0.115, 0, 0.4781], ["Eu", "4i", 0.1293, 0, 0.9301], ["Eu", "4i", 0.412, 0, 0.7971], ["Ta", "4i", 0.3408, 0, 0.2954], ["O", "4g", 0, 0.2497, 0], ["O", "4i", 0.3266, 0, 0.5016], ["O", "8j", 0.0466, 0.2653, 0.7108], ["O", "8j", 0.2348, 0.2366, 0.1656]]}}, "notes_on_the_results": {"notes": ["Another state ties with parallel spins, which are shown by convention.", "Through its 8 O, Eu1 shares edges with 8 Eu and 3 Ta. Through its 7 O, Eu2 shares edges with 6 Eu and 1 Ta, and corners with 3 Ta. Through its 5 O, Ta shares edges with 4 Eu, and corners with 3 Eu. That count leaves out K.", "The relaxed crystal is itself among the listed phases, one built by analogy with a form of KNd₂NbO₆.", "Its Eu has a moment of about 6 μB, which marks it as trivalent, or nearly so. The real trivalent ion has no moment in its ground state, since its orbital moment, which is left out here, cancels its spin. r²SCAN also puts its one empty majority-spin 4f level at or just above the Fermi level, which closes any real gap or makes it far too narrow.", "The magnetic order is undecided, since the lowest states are too close to rank with confidence.", "The band gap is direct, at Γ. Both edges of the gap belong to the majority spin."]}, "run_times": {"relaxation_and_ground_state": ["The learned potential PET-OMat, first guess at the structure, which DFT may not use (20 atoms): 16 s on 4 vCPUs (AMD EPYC).", "Our DFT code, r²SCAN single point (20 atoms, 36 k-points, spin-polarised): 31 s on 4 vCPUs (Intel Xeon).", "Our DFT code, r²SCAN single point, 33 runs (spin-polarised): from 9 s (20 atoms, 48 k-points, light settings) to 54 s (40 atoms, 24 k-points, light settings) on 16 vCPUs (Intel Xeon), summing to 13 min.", "Our DFT code, r²SCAN relaxation (20 atoms, 72 k-points, spin-polarised, 6 steps): 25 s on 16 vCPUs (Intel Xeon).", "Our DFT code, r²SCAN single point with band energies, 4 runs (20 atoms, spin-polarised): from 29 s (50 k-points, bands at 18 k-points) to 50 s (162 k-points, bands at 160 k-points) on 16 vCPUs (Intel Xeon), summing to 2.8 min.", "Our DFT code, r²SCAN+SOC single point with band energies (20 atoms, 50 k-points, bands at 18 k-points): 92 s on 16 vCPUs (Intel Xeon).", "Together these used 4.9 vCPU-hours."]}}